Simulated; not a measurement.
{"formula": "La6ScMg", "space_group": "P4/mmm", "property": "plasma frequency and Fermi velocity", "method": {"name": "r²SCAN", "program": "The DFT code and BoltzTraP2 26.3.1", "known_error": "In our tests on 28 metals, its plasma frequencies missed the measured ones by 13% in the median and were mostly too high, most of all in the magnets Fe and FeSn, at 1.7 and 2.6 times the measured."}, "notes": ["BoltzTraP2 interpolated the bands from 1724 irreducible k-points. The sums over the Fermi surface are at 300 K, without spin–orbit coupling. The plasma frequency is Drude's, unscreened. All electrons are taken to have one mean free path λ, which isn't calculated. Correlations that make electrons heavier are left out.", "These are the figures of the magnetic order that is given, and can change much with that order."], "caution": "The crystal's structure or ground state is in some doubt; see the notes after the results.", "values": {"plasma_frequency_eV": 2.46, "rms_fermi_velocity_1e5_m_per_s": 2.58, "resistivity_times_mean_free_path_1e-16_ohm_m2": 23.1, "lowest_plasma_frequency_eV": 2.4, "highest_plasma_frequency_eV": 2.58, "resistivity_times_mean_free_path_along_best_axis_1e-16_ohm_m2": 21.8, "resistivity_times_mean_free_path_along_worst_axis_1e-16_ohm_m2": 23.7}, "structure": {"cell": {"a": 5.164, "c": 10.366}, "sites": [["La", "1a", 0, 0, 0], ["La", "1b", 0, 0, 0.5], ["La", "4i", 0, 0.5, 0.2477], ["Sc", "1c", 0.5, 0.5, 0], ["Mg", "1d", 0.5, 0.5, 0.5]], "relaxed_in": "r²SCAN", "starting_structure": "a calculated one from the Alexandria database"}, "ground_state": {"method": "r²SCAN", "program": "dft", "energy_above_hull_meV_per_atom": 40, "magnetic_order": "antiferromagnetic"}, "notes_on_the_results": {"notes": ["The plasma frequency is 2.40 eV in the ab plane and 2.58 along c, with a root mean square of 2.46. On their own k-mesh, these sums have 1.21 states per eV and atom at the Fermi level.", "The resistivity times λ is 23.7 × 10⁻¹⁶ Ω m² in the ab plane and 21.8 along c, with a harmonic mean of 23.1.", "The remaining notes are on the crystal's structure and ground state.", "Only some starts reach its moments, and DFT often gives such a metal moments that the real one lacks, so this one's may not be real."]}, "run_times": {"this_property": ["r²SCAN single point with band energies, 13 runs (16 atoms, 200 k-points, spin-polarised): from 62 s (bands at 20 k-points) to 3.8 min (bands at 625 k-points) on 16 vCPUs (AMD EPYC), summing to 33 min.", "BoltzTraP2, band interpolation and Boltzmann transport, 6 runs (16 atoms): from 5 s (32 bands, 20 irreducible k-points) to 37 s (34 bands, 1,724 irreducible k-points) on 4 vCPUs (AMD EPYC), summing to 70 s.", "Together these used 9.0 vCPU-hours."]}}